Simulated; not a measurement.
{"formula": "C8H7KO2Se", "space_group": "P2_1/c", "property": "spin–orbit splittings at the band edges", "method": {"name": "r²SCAN with spin–orbit coupling", "program": "dft", "known_error": "In our tests on 11 semiconductors with no atom heavier than tellurium, r²SCAN's split-off energies were typically 5% under the measured ones (in Carrier and Wei, arXiv:cond-mat/0403409), while its gaps are usually too narrow, and its spin splittings have had only one test against measurement (Sakano et al., arXiv:1205.3005)."}, "notes": ["The bands, and so the gap, were made self-consistent with spin–orbit coupling, with no atom moved.", "The crystal has an inversion, which with time reversal keeps every level twofold, so no band's spins are split.", "Coordinates of k are in the reciprocal axes of the conventional cell.", "The remaining notes are on the crystal's structure and ground state.", "The gap in r²SCAN+rVV10 is typically 20 to 30% too narrow, by our tests."], "structure": {"cell": {"a": 15.015, "b": 6.972, "c": 8.417, "beta": 100.48}, "sites": [["K", "4e", 0.0632, 0.1215, 0.313], ["H", "4e", 0.2427, 0.1272, 0.1721], ["H", "4e", 0.2654, 0.654, 0.4137], ["H", "4e", 0.3385, 0.2223, 0.3059], ["H", "4e", 0.3347, 0.5266, 0.7492], ["H", "4e", 0.431, 0.0773, 0.4933], ["H", "4e", 0.4337, 0.6266, 0.4749], ["H", "4e", 0.5154, 0.5097, 0.262], ["C", "4e", 0.1531, 0.5793, 0.1327], ["C", "4e", 0.2544, 0.5628, 0.1693], ["C", "4e", 0.2952, 0.0971, 0.2761], ["C", "4e", 0.3009, 0.0046, 0.55], ["C", "4e", 0.3027, 0.6061, 0.3221], ["C", "4e", 0.3948, 0.0236, 0.584], ["C", "4e", 0.3967, 0.5887, 0.3562], ["C", "4e", 0.4423, 0.5244, 0.2369], ["O", "4e", 0.1065, 0.0584, 0.6611], ["O", "4e", 0.2489, 0.0514, 0.4055], ["Se", "4e", 0.1055, 0.6902, 0.5367]], "relaxed_in": "r²SCAN+rVV10", "starting_structure": "a measured one from the Crystallography Open Database"}, "values": {"r²SCAN_gap_without_the_coupling_eV": 3.03, "r²SCAN_gap_with_the_coupling_eV": 3.02, "valence_top_at": "Γ", "conduction_bottom_at": "near k = (0.42, 0, −0.25)", "valence_spin_splitting_meV": 0, "valence_spin_splitting_coefficient_α_eV_Å": 0, "conduction_spin_splitting_meV": 0, "conduction_spin_splitting_coefficient_α_eV_Å": 0}, "ground_state": {"method": "r²SCAN+rVV10", "program": "dft", "energy_above_hull_meV_per_atom": 214, "magnetic_order": "none"}, "notes_on_the_results": {"notes": ["Without the coupling, neither edge is a threefold level that lies clear of the other bands, so no split-off energy is given."]}, "run_times": {"this_property": ["r²SCAN single point, 2 runs (76 atoms): 11 s (12 k-points) and 20 s (48 k-points) on 16 vCPUs (AMD EPYC).", "r²SCAN single point with band energies, 2 runs (76 atoms, 12 k-points): 19 s (bands at 22 k-points) and 29 s (bands at 44 k-points) on 16 vCPUs (AMD EPYC).", "r²SCAN+SOC single point with band energies (76 atoms, 12 k-points, with a search for the band edges over many further k-points): 38 s on 16 vCPUs (AMD EPYC).", "Together these used 31 vCPU-minutes."]}}